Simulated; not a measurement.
{"formula": "Au4AlSn5", "space_group": "C2/m", "property": "electric field gradients and quadrupole couplings", "method": {"name": "r²SCAN", "program": "dft", "known_error": "These runs use's own PAW data, which differ from the ground state's."}, "notes": ["The gradients are for atoms at rest. Vzz is the tensor's principal value of largest size. A coupling is the size of eQVzz/h, for the isotope's tabulated quadrupole moment Q (Stone, IAEA, INDC(NDS)-0833, 2021). A site's number counts its element's sites in the structure's order.", "Spin–orbit coupling is left out, which can move the gradients at and beside Au and Sn. In our tests it moved some heavy elements' by next to nothing, and Bi's in Bi₂Se₃ by over half."], "caution": "Some of these results are doubtful; see the notes after them.", "structure": {"cell": {"a": 18.194, "b": 4.17, "c": 6.953, "beta": 113.74}, "sites": [["Au", "4i", 0.1517, 0, 0.0654], ["Au", "4i", 0.4724, 0, 0.1932], ["Al", "2a", 0, 0, 0], ["Sn", "2c", 0, 0, 0.5], ["Sn", "4i", 0.3159, 0, 0.1894], ["Sn", "4i", 0.3611, 0, 0.673]], "relaxed_in": "r²SCAN", "starting_structure": "a calculated one from the Alexandria database"}, "values": {"sites": {"Au1": {"Vzz_1e21_V_per_m2": -10.8, "asymmetry": 0.84, "Vzz_axis": "at 20° to its shortest bond (to Al)", "isotope": "197Au", "quadrupole_coupling_size_MHz": 143, "highest_NQR_line_MHz": 79.7}, "Au2": {"Vzz_1e21_V_per_m2": 8.99, "asymmetry": 0.19, "Vzz_axis": "at 56° to its shortest bond (to Al)", "isotope": "197Au", "quadrupole_coupling_size_MHz": 119, "highest_NQR_line_MHz": 59.8}, "Al": {"Vzz_1e21_V_per_m2": 3.54, "asymmetry": 0.31, "isotope": "27Al", "quadrupole_coupling_size_MHz": 12.5, "highest_NQR_line_MHz": 3.69}, "Sn1": {"Vzz_1e21_V_per_m2": 16.3, "asymmetry": 0.28}, "Sn2": {"Vzz_1e21_V_per_m2": -14.1, "asymmetry": 0.28}, "Sn3": {"Vzz_1e21_V_per_m2": 2.88, "asymmetry": 0.9}}}, "ground_state": {"method": "r²SCAN", "program": "dft", "energy_above_hull_meV_per_atom": 126, "magnetic_order": "none"}, "notes_on_the_results": {"notes": ["By Löwdin's projections in the DFT code, Au1's d orbitals hold 9.61 electrons, and dxy + dx²−y² − (dxz + dyz)/2 − dz² is +0.05, with z along the axis of Vzz; Au2's d orbitals hold 9.61 electrons, and dxy + dx²−y² − (dxz + dyz)/2 − dz² is −0.04, with z along the axis of Vzz. These counts move charge from anions to cations, so they compare only between sites with like neighbours, and to about 0.03 electron. A positive imbalance makes Vzz more positive, but uneven p orbitals, which aren't counted, often outweigh it.", "The gradient at Au1 and Au2 is less sure than the known error says. Those of linear gold(I) were 11 to 38% too small, and those of square-planar gold(III) up to 1.9 mm/s off, most of all where the measured one is near zero.", "At Al, Sn1, Sn2 and Sn3, a coarser mesh of k-points may change the gradient by up to a quarter, or by 0.04 × 10²¹ V/m² where it is small.", "Where the asymmetry is near 1, Vzz's sign and axis say little."]}, "run_times": {"this_property": ["r²SCAN single point with electric field gradients (10 atoms, 1,728 k-points): 72 s on 16 vCPUs (Intel Xeon).", "r²SCAN single point with electric field gradients on a coarser k-mesh as a check (10 atoms, 800 k-points): 62 s on 4 vCPUs (Intel Xeon).", "r²SCAN single point (10 atoms, 405 k-points): 9 s on 16 vCPUs (AMD EPYC).", "Together these used 26 vCPU-minutes."]}}